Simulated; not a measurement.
{"formula": "C16H14N4O3S", "space_group": "P-1", "property": "effective masses", "method": {"name": "r²SCAN+rVV10 without spin–orbit coupling or phonons, as the bare bands' conductivity masses, averaged over each edge's carriers at 300 K", "program": "The DFT code and BoltzTraP2 26.3.1"}, "notes": ["A carrier's mass is the harmonic mean over directions.", "The distance to the next band is the least at one k-point, among the states within 0.1 eV of the edge.", "A density-of-states mass gives the effective density of states at 300 K, and can lie under the conductivity mass where a band isn't parabolic.", "Values are capped at 50 mₑ. A heavier mass is only rough, and the interpolation's noise can make it far too light.", "Coordinates of k are in the reciprocal axes of the conventional cell."], "caution": "The crystal's structure or ground state is in some doubt; see the notes after the results.", "values": {"electron_mass_mₑ": 6.6, "electron_masses_by_direction_mₑ": {"along [110]": 2.6, "at 5° from [1−10]": 17, "normal to the ab plane": "over 50"}, "electron_density_of_states_mass_mₑ": 6.1, "effective_density_of_conduction_states_at_300_K_per_cm3": 3.8e+20, "conduction_bottom_at": "zone-boundary point k = (0.5, 0, 0)", "distance_to_the_next_conduction_band_eV": 0.2, "hole_mass_mₑ": 18, "hole_masses_by_direction_mₑ": {"at 13° from [110]": 10, "at 9° from [1−10]": 14, "normal to the ab plane": "over 50"}, "hole_density_of_states_mass_mₑ": 8.9, "effective_density_of_valence_states_at_300_K_per_cm3": 6.6e+20, "valence_top_at": "zone-boundary point k = (0.5, 0, 0)", "distance_to_the_next_valence_band_eV": 0.05}, "structure": {"cell": {"a": 7.515, "b": 8.007, "c": 14.161, "alpha": 93.78, "beta": 105.31, "gamma": 114.81}, "sites": [["C", "2i", 0.1727, 0.0817, 0.2589], ["C", "2i", 0.161, 0.6321, 0.1852], ["C", "2i", 0.1853, 0.9138, 0.2677], ["C", "2i", 0.2077, 0.2034, 0.3429], ["C", "2i", 0.2314, 0.8683, 0.3618], ["C", "2i", 0.2536, 0.1598, 0.4378], ["C", "2i", 0.2347, 0.0043, 0.9756], ["C", "2i", 0.2642, 0.991, 0.4457], ["C", "2i", 0.2518, 0.8607, 0.9247], ["C", "2i", 0.2813, 0.1706, 0.9406], ["C", "2i", 0.2905, 0.2872, 0.5263], ["C", "2i", 0.2856, 0.509, 0.6212], ["C", "2i", 0.3174, 0.8847, 0.8408], ["C", "2i", 0.3438, 0.1974, 0.8565], ["C", "2i", 0.3491, 0.7331, 0.7908], ["C", "2i", 0.3615, 0.0532, 0.807], ["H", "2i", 0.1349, 0.5707, 0.1091], ["H", "2i", -0.1372, 0.8842, 0.8142], ["H", "2i", 0.0397, 0.5386, 0.2127], ["H", "2i", 0.2043, 0.3357, 0.3342], ["H", "2i", 0.1382, 0.4452, 0.4627], ["H", "2i", 0.1862, 0.9868, 0.0413], ["H", "2i", 0.3117, 0.6528, 0.233], ["H", "2i", 0.2478, 0.7416, 0.37], ["H", "2i", 0.2182, 0.7307, 0.9515], ["H", "2i", 0.3009, 0.9572, 0.519], ["H", "2i", 0.2836, 0.6022, 0.8164], ["H", "2i", 0.3775, 0.3273, 0.8296], ["H", "2i", 0.4865, 0.2253, 0.1957], ["H", "2i", 0.5919, 0.9273, 0.2593], ["O", "2i", 0.1527, 0.8065, 0.181], ["O", "2i", 0.2253, 0.3036, 0.0723], ["O", "2i", 0.2819, 0.46, 0.9558], ["N", "2i", 0.2273, 0.425, 0.5238], ["N", "2i", 0.2616, 0.3213, -0.0071], ["N", "2i", 0.3855, 0.2918, 0.6196], ["N", "2i", 0.3819, 0.4323, 0.6801], ["S", "2i", 0.2314, 0.6902, 0.6555]], "relaxed_in": "r²SCAN+rVV10", "starting_structure": "a measured one from the Crystallography Open Database"}, "ground_state": {"method": "r²SCAN+rVV10", "program": "dft", "energy_above_hull_meV_per_atom": 328, "magnetic_order": "none"}, "notes_on_the_results": {"notes": ["Electrons, whose edge lies at the zone-boundary point k = (0.5, 0, 0): 2.56 mₑ along [110], 17.1 at 5° from [1−10] and 510 normal to the ab plane, with a harmonic mean of 6.65. Their density-of-states mass, with all bands and valleys, is 6.14 mₑ. At the edge's own wavevector, the next band lies 0.37 eV higher. Among the states within 0.1 eV of the edge, that vertical distance falls to about 0.20 eV.", "Holes, whose edge lies at the zone-boundary point k = (0.5, 0, 0): 10.3 mₑ at 13° from [110], 14.5 at 9° from [1−10] and 1800 normal to the ab plane, with a harmonic mean of 18.0. Their density-of-states mass, with all bands and valleys, is 8.86 mₑ. At the edge's own wavevector, the next band lies 0.21 eV lower. Among the states within 0.1 eV of the edge, that vertical distance falls to about 0.05 eV.", "The remaining notes are on the crystal's structure and ground state.", "The crystal's relaxation moved far from the starting structure.", "Its volume ends 6% smaller and its cell's c ends 13% longer than in the measured structure from which it began. The calculation leaves out thermal and zero-point expansion.", "In our tests on crystals of molecules, so narrow a gap in r²SCAN+rVV10 was typically 25 to 40% narrower than HSE06's, which may itself be too narrow."], "on_the_method": {"known_error": "We have no test on crystals of molecules or on bands as narrow as its electrons' and holes', whose masses depend strongly on the functional, and whose real carriers often hop as small polarons."}}, "run_times": {"this_property": ["r²SCAN+rVV10 single point with band energies, 4 runs (76 atoms, 18 k-points): from 43 s (bands at 42 k-points) to 3.3 min (bands at 320 k-points) on 16 vCPUs (Intel Xeon), summing to 8.5 min.", "BoltzTraP2, band interpolation and Boltzmann transport (76 atoms, 4 bands, 249 irreducible k-points): 3 s on 4 vCPUs (AMD EPYC).", "Together these used 2.3 vCPU-hours."]}}